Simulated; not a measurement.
{"material": "amorphous Al₅₀Si₅₀ oxynitride with 6% N", "nominal_atomic_percent": {"Al": 18.53, "N": 3.78, "O": 59.17, "Si": 18.53}, "how_its_cells_were_made": "The learned potential PET-MAD-S 1.6 cooled 6 melts of about 99 atoms (starting temperature 3800 to 4100 K) at 84 to 90 K/ps, with its pressure corrected to DFT's, to 45% of their starting temperature, and then to 300 K in a few ps. VASP, in r²SCAN+rVV10 without spin, then relaxed each glass's atoms and volume at 0 K. Springs kept the hot anions from pairing. So fast a quench leaves more disorder than a real glass has, and the composition may really crystallise or unmix.", "cells": 6, "density": {"method": "The volume that VASP's r²SCAN+rVV10 gave after the learned potential's quench.", "known_error": "It was 4% from the measured density (root mean square) in 45 oxide glasses and dense films.", "g_per_cm3": 2.71}, "thermal_conductivity": {"method": "Calculated by the harmonic theory of Allen and Feldman, in r²SCAN+rVV10 without spin, by our plane-wave PAW DFT code. That relaxed each cell's atoms again at its volume, to 0.003 eV/Å, and found its force constants by perturbation theory, at 500 eV and Γ. They were interpolated to 4×4×4 wavevectors, with the long-ranged forces of the Born charges. A mode's diffusivity sums its couplings to the others by the heat flux, and we gave that sum's delta function a Gaussian's standard deviation of 1.5 to 1.6 meV, which is four spacings of the lower half of the modes. The modes have Bose–Einstein statistics, and the structure is frozen at every temperature. Anharmonicity, the long free paths of sound waves, any electrons' heat and a film's interfaces are left out.", "known_error": "It usually reads low, and it failed its check on films. For about 55 bulk oxide glasses at room temperature, it gave a median 0.8 of the measured value, and 0.65 to 1.1 for eight in ten. About a quarter of those were measured as diffusivities, which we multiplied by our own heat capacities. For 19 oxide and nitride films the median was 0.8 too, but that range was 0.5 to 1.6, and it predicted the changes between one laboratory's films no better than assuming none. In–Zn and In–Ga–Zn oxides read 0.45 to 0.75, and no oxide of Hf or Zr could be checked. Other temperatures are nearly unchecked, and the cold values can be much lower still, as Si₃N₄'s was at 100 K.", "numerical_tests": "In tests on three to fourteen oxide cells each, other k-points, a higher cutoff or HSE06 moved the value at 300 K by under 2%. Twice the atoms moved Al₂O₃'s by 2%, and SiO₂'s by −1 ± 8%. VASP's force constants, with our own sum, agreed within 3% in two cells.", "at_300_k_w_per_m_k": 1.07, "its_standard_error_over_the_cells": 0.02, "by_cell_at_300_k_w_per_m_k": {"1": 1.07, "2": 1.03, "3": 1.15, "4": 1.06, "5": 1.09, "6": 1.02}, "thermal_diffusivity_at_300_k_mm2_per_s": 0.521, "by_temperature_w_per_m_k": {"100 K": 0.463, "150 K": 0.689, "200 K": 0.856, "250 K": 0.979, "300 K": 1.07, "400 K": 1.19, "500 K": 1.27, "600 K": 1.31}}, "minimum_thermal_conductivity": {"method": "Cahill and Pohl's formula, for comparison, with the speeds of sound from Voigt's averages of VASP's r²SCAN+rVV10 elastic constants. For those a learned potential proposed how the ions follow a strain.", "known_error": "For about 75 oxides and nitrides, the value at 300 K was a median 1.0 times the measured one, and 0.7 to 1.6 for eight in ten. Such cells' Young's moduli average about a fifth under the measured ones, so the speeds are probably a tenth low.", "longitudinal_and_transverse_speeds_km_per_s": [6.96, 4.0], "at_300_k_w_per_m_k": 1.3, "at_high_temperature_w_per_m_k": 1.6}, "thermodynamics": {"method": "Our harmonic sums over the same r²SCAN+rVV10 modes of our DFT code, at constant volume.", "known_error": "They weren't checked against measurements. They leave out anharmonicity, expansion, the glass transition and the configurational entropy.", "heat_capacity_j_per_g_k": {"100 K": 0.241, "150 K": 0.403, "200 K": 0.543, "250 K": 0.66, "300 K": 0.757, "400 K": 0.898, "500 K": 0.991, "600 K": 1.05}, "vibrational_entropy_at_300_k_j_per_k_and_mole_of_atoms": 13.4, "zero_point_energy_mev_per_atom": 98.7}, "vibrations": {"method": "Our sums over the same harmonic r²SCAN+rVV10 modes and Allen–Feldman diffusivities of our DFT code, with the cells pooled. A participation ratio is 1 where all atoms share a mode's energy equally.", "known_error": "They weren't checked against measurements. In four cells of various glasses, VASP's wavenumbers agreed within about 5 cm⁻¹ (root mean square). So small a cell describes the lowest band poorly, and overstates a localised mode's participation ratio.", "columns": ["per cent of the modes", "their mean diffusivity in mm²/s", "per cent of the conductivity at 300 K", "their mean participation ratio at Γ", "per cent of the infrared intensity at Γ, by the Born charges of every cell"], "by_wavenumber_per_cm": {"0 to 100": [3.7, 1.045, 11.9, 0.38, 0.2], "100 to 200": [11.2, 0.725, 24.4, 0.49, 0.9], "200 to 300": [13.4, 0.599, 22.4, 0.47, 2.7], "300 to 400": [13.8, 0.497, 17.1, 0.48, 6.5], "400 to 500": [11.3, 0.406, 9.9, 0.47, 9.8], "500 to 600": [8.7, 0.346, 5.5, 0.39, 7.8], "600 to 700": [8.0, 0.33, 3.9, 0.33, 9.2], "700 to 800": [7.9, 0.251, 2.3, 0.3, 12.1], "800 to 900": [6.0, 0.189, 1.1, 0.18, 13.2], "900 to 1000": [4.6, 0.136, 0.4, 0.11, 10.7], "1000 to 1100": [6.2, 0.174, 0.6, 0.14, 15.2], "1100 to 1200": [4.3, 0.256, 0.4, 0.11, 10.6], "1200 to 1300": [0.8, 0.153, 0.0, 0.04, 1.2]}}, "dielectric_response": {"method": "Perturbation theory in r²SCAN+rVV10 by our DFT code, on a shifted 2×2×2 mesh, with the ions' part from the harmonic modes at Γ. One soft mode can dominate that part in a cell, so these are medians over every cell.", "known_error": "These weren't themselves checked against measurements. In 356 oxide cells both constants were a median 2% above those of a method in VASP, whose static constant erred by about 25% against measured oxides. That one was 1.6 to 1.8 times too high for five of nine films with much La or Zr, and only 0.4 to 0.6 of the four highest measured constants, those of Nb₂O₅, SrTa₂O₆, LaLuO₃ and a bismuth borate.", "electronic_dielectric_constant": 2.57, "static_dielectric_constant": 6.0, "mean_born_charges_e": {"Al": 2.72, "N": -2.04, "O": -1.72, "Si": 3.19}}, "run_times": ["r²SCAN+rVV10 relaxation, perturbation theory with a field and Allen–Feldman sums in our DFT code, 6 runs (97 to 100 atoms): 314 to 551 s each on 16 vCPUs (AMD EPYC)."]}